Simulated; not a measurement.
{"formula": "La5AgPb3", "space_group": "P6_3/mcm", "property": "magnetic ground state among collinear orders", "method": {"name": "r²SCAN", "program": "dft", "known_error": "On metals with no moment on V to Ni or in an f shell in our tests, it told rightly whether a magnet has a net moment or is an antiferromagnet in 4 of 7, gave moments to 7 of 18 that have no magnetic order, and made weak magnets' moments several times too large. Its competing phases and elements may have used any of our builds. Put on one zero, their energies agreed within 0.13 meV per atom in nine of ten, but about one magnetic run in fifty ended in another state."}, "notes": ["The moments are spins alone, and a site's is that within a sphere whose radius is about 0.4 of its atom's shortest bond.", "A label such as La1 counts that element's sites, in the structure's order.", "The values with spin–orbit coupling rest on a further run, with no atom moved and the spins started along c. All the others leave it out.", "The polarisation is averaged over about 0.1 eV.", "r²SCAN can give a metal moments that are too large, or that the real one lacks, and can choose the wrong order."], "caution": "Some of these results are doubtful; see the notes after them.", "values": {"magnetic_order": "ferromagnetic", "kind_of_order_is_decided_in_this_method": true, "net_moment_μB_per_formula_unit": 1.99, "magnetisation_T": 0.079, "site_moments_μB": {"La1": 0.39, "La2": 0.1, "Pb": -0.06}, "spin_polarisation_at_fermi_level_percent": 85, "with_spin_orbit": {"sizes_of_spin_moments_μB": {"La": {"from": 0.1, "to": 0.39}}, "net_spin_moment_μB_per_formula_unit": 1.99}, "without_it_on_the_same_k_points": {"sizes_of_spin_moments_μB": {"La": {"from": 0.1, "to": 0.39}}, "net_spin_moment_μB_per_formula_unit": 1.93}, "list_of_orders": [{"order": "parallel spins", "energy_meV_per_magnetic_atom": 0}, {"order": "spins opposed in none of the La1–La1 pairs at 3.49 Å and 1/3 at 5.69 Å", "energy_meV_per_magnetic_atom": 21}, {"order": "spins opposed in half of the La1–La1 pairs at 3.49 Å and none at 5.69 Å (0.2 μB on La)", "energy_meV_per_magnetic_atom": 39}, {"order": "spins opposed in none of the La1–La1 pairs at 3.49 Å and 2/3 at 5.69 Å", "energy_meV_per_magnetic_atom": 44}]}, "structure": {"cell": {"a": 9.856, "c": 6.973}, "sites": [["La", "4d", "1/3", "2/3", 0], ["La", "6g", 0.2739, 0, 0.25], ["Ag", "2b", 0, 0, 0], ["Pb", "6g", 0.6232, 0, 0.25]], "relaxed_in": "r²SCAN", "starting_structure": "a calculated one from the Materials Project"}, "ground_state": {"method": "r²SCAN", "program": "dft", "energy_above_hull_meV_per_atom": 19}, "notes_on_the_results": {"notes": ["By their coarse meshes of k-points, the list's energies can be several meV off.", "This is the lowest state found from 13 collinear starts. The list's distances and energies, per magnetic atom, are from rougher runs with fewer k-points, on the structure relaxed from parallel spins. With the full k-points, and relaxed only where that promised a gain, the best other state lies 20 meV per magnetic atom higher. The list leaves out further states, from +51 up. The atoms that count as magnetic here are 2/5 of the La."]}}